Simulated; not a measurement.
{"formula": "BaSrCu2Se2F2", "space_group": "P4mm", "property": "point defect", "of": {"defect": "La on Ba's site"}, "method": {"name": "r²SCAN supercell at one k-point, searched from several starting structures in PBEsol, corrected for its size, and set against HSE06's band edges", "program": "VASP 6.6.1, with our DFT code for the band edges and the permittivity, and pydefect 0.10.1 for the correction"}, "notes": ["Charges from +1 to −1 were calculated, in a supercell of 64 atoms whose images lie 11.7 Å apart. There, at one mean-value k-point, away from Γ, VASP relaxed ten defect structures with PBEsol, and then, with r²SCAN, the best at each charge that the defect held. A relaxation stops, often at its first step in the second functional, once it is predicted to gain under 4 meV more in the first or 8 meV in the second, and that gain is counted. One that runs out of steps may have up to 50 meV left. The size correction (after Kumagai and Oba) uses a static permittivity of 11.9 to 13.1 by axis.", "The remaining notes are on the crystal's structure and ground state.", "r²SCAN puts Cu's and Ag's filled d levels too high, so such a compound's gap is typically 0.6 to 1.1 eV too narrow, and can close."], "caution": "Some of these results are doubtful; see the notes after them.", "structure": {"cell": {"a": 4.134, "c": 9.022}, "sites": [["Ba", "1a", 0, 0, 0], ["Sr", "1b", 0.5, 0.5, 0.3323], ["Cu", "2c", 0.5, 0, 0.659], ["Se", "1a", 0, 0, 0.501], ["Se", "1b", 0.5, 0.5, 0.8199], ["F", "2c", 0.5, 0, 0.1803]], "relaxed_in": "r²SCAN", "starting_structure": "a calculated one from the Open Quantum Materials Database"}, "values": {"host_band_gap_eV": 2.53, "stable_charges": [1, 0], "further_charges_may_be_stable": true, "transition_levels": [{"charges": "+1/0", "above_valence_band_eV": null, "below_conduction_band_eV": null}], "formation_energy_with_fermi_level_at_valence_band_top_eV": {"+1": -0.23, "0": null}, "formation_energy_with_fermi_level_in_mid_gap_eV": 1.04, "growth_for_these_energies": {"favours_the_defect": "most", "chemical_potentials_from_elements_at_0_K_eV": {"La": -5.42, "Ba": -4.28}, "in_equilibrium_with": ["the phases into which the crystal would decompose, in its place", "elemental Cu", "solid BaCuSeF from the Materials Project", "solid La₂SeF₄ (structure by analogy)", "solid BaLaCuSe₃ from the Materials Project"]}, "unpaired_electrons": {"+1": 0, "0": 1}}, "ground_state": {"method": "r²SCAN", "program": "our DFT code", "energy_above_hull_meV_per_atom": 6, "magnetic_order": "none"}, "notes_on_the_results": {"notes": ["Aligned by the mean electrostatic potential, HSE06's valence-band top lies 0.63 eV below r²SCAN's, and its conduction-band bottom 0.09 eV above r²SCAN's, whose gap is 1.80 eV with the supercell's settings. Unless it is said below, a deep level stays put while those edges move, so its depth changes by that edge's shift.", "It isn't known whether the defect can turn negative.", "At a charge of +1, it has 4 F at 2.43 Å and 4 Se at 3.23 Å, where Ba had 4 F at 2.63 Å and 4 Se at 3.34 Å. At a charge of 0 the defect has the localised electron. 88% of its orbital is on one La. The La's 4 bonds to F, of 2.43 Å, lengthen by 0.07 Å, and its 4 bonds to Se, of 3.23 Å, lengthen by 0.09 Å.", "These energies put the crystal 6 meV per atom above its competing phases of other formulas, which is within the functional's error, so it is taken as level with them, which narrows the chemical potentials' range or fixes them.", "The following capture's numbers are only for information, and aren't settled, since the energy of one of its two charges isn't. At a charge of 0 the defect can capture a hole from the valence-band top, which frees 1.93 eV. The atoms then move, by 2.0 amu^½ Å in mass-weighted distance, and give 0.37 eV to phonons, so the emission peaks at 1.56 eV. Of that relaxation, 0.17 eV is the correction for the cell's size, mostly for the ions' polarisation beyond it. The motion and its forces are only those within the cell. By the forces that set off that motion, the phonons' mean energy is 31 meV, and so the Huang–Rhys factor is 12. That makes the band 0.25 eV wide at half its height in the cold, and 0.34 eV at 300 K. The two states' parabolas cross 1.6 eV up, which is the classical barrier to capture without light. Any error in HSE06's gap passes into these energies.", "Where La has a partly filled d or f shell, its levels are less sure, since r²SCAN misplaces such a shell. At a charge of −1 the extra electrons spread widely from each of the search's usual starting structures that settled in PBEsol, whose conduction band lies too low. So four distorted starting structures were relaxed again at a k-point where that band lies 0.39 eV higher. None gave a settled structure with those electrons localised in the gap. A DX centre isn't ruled out.", "At a charge of 0 the electron settles on La, whose empty 4f levels r²SCAN puts too low, so that charge's energy and levels aren't settled.", "These numbers aren't settled, and are only for information. With the Fermi level at the valence-band top, the formation energy came out at 1.70 eV at a charge of 0. A localised carrier's energy is from an orbital of the distorted cell without it, and moves with its band edge from r²SCAN to HSE06. Counted from the valence-band top, the runs put the level (+1/0) at 1.93 eV.", "F₂ is taken as no richer than at 1000 K and 1 bar, and all else is at 0 K. With the Fermi level less than 0.23 eV above the valence-band top its energy is below zero, so it would form until it had pushed the Fermi level back.", "Only the nearest neighbours are listed, so longer bonds may be left out. HSE06 often makes so wide a gap too narrow, by a few tenths of an eV or, in the widest, by over 2 eV, so levels may lie further from one edge or both than is given, and one just inside the true gap may be missed. The edges' error also passes into the formation energies of charged states, and of those with a shallow or localised carrier."], "on_the_method": {"known_error": "Twenty donors' levels were 0.15 eV from measured ones on average, but the seven deeper than 0.1 eV were 0.4 off and the worst 1.4; formation energies were 0.5 eV off for Schottky and Frenkel pairs, nearly all in halides, and a like calculation of neutral oxygen vacancies was 0.8 eV off."}}, "run_times": {"this_property": ["Our DFT code, r²SCAN single point (8 atoms, 64 k-points): 7 s on 4 vCPUs (Intel Xeon).", "Our DFT code, HSE06 single point (8 atoms, 64 k-points): 15 s on 16 vCPUs (AMD EPYC).", "Our DFT code, r²SCAN single point with band energies (8 atoms, 128 k-points, bands at 4 k-points): 12 s on 4 vCPUs (Intel Xeon).", "Our DFT code, r²SCAN DFPT Γ-point phonons, permittivity and Born charges with their ground state (8 atoms, 100 k-points, further k-points of its own for the field's response): 36 s on 16 vCPUs (AMD EPYC).", "pydefect, finite-size charge corrections, 15 runs: 1 to 3 s each on 4 vCPUs, summing to 25 s.", "Its runs, timed or not, include those on the perfect crystal, and any on an element, but not those behind its hull of competing phases."]}}